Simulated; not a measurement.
{"formula": "Y2CoSi2", "space_group": "C2/m", "property": "plasma frequency and Fermi velocity", "method": {"name": "r²SCAN", "program": "The DFT code and BoltzTraP2 26.3.1", "known_error": "In our tests on 28 metals, its plasma frequencies missed the measured ones by 13% in the median and were mostly too high, most of all in the magnets Fe and FeSn, at 1.7 and 2.6 times the measured."}, "notes": ["BoltzTraP2 interpolated the bands from 907 irreducible k-points. The sums over the Fermi surface are at 300 K, without spin–orbit coupling. The plasma frequency is Drude's, unscreened. All electrons are taken to have one mean free path λ, which isn't calculated. Correlations that make electrons heavier are left out.", "These are the figures of the magnetic order that is given, and can change much with that order.", "The remaining notes are on the crystal's structure and ground state.", "r²SCAN puts the magnetic metals Cr, Fe and Co too low in energy beside many of their compounds, so one that has been made can seem unstable, most of all where that element is among its competing phases.", "r²SCAN can give a metal moments that are too large, or that the real one lacks, and can choose the wrong order."], "structure": {"cell": {"a": 10.43, "b": 4.149, "c": 9.994, "beta": 119.15}, "sites": [["Y", "4i", 0.001, 0, 0.328], ["Y", "4i", 0.1878, 0, 0.1027], ["Co", "4i", 0.2721, 0, 0.6259], ["Si", "4i", 0.3448, 0, 0.4349], ["Si", "4i", 0.4988, 0, 0.1263]], "relaxed_in": "r²SCAN", "starting_structure": "a calculated one from the Materials Project"}, "values": {"plasma_frequency_eV": 2.26, "rms_fermi_velocity_1e5_m_per_s": 2.66, "resistivity_times_mean_free_path_1e-16_ohm_m2": 29.2, "lowest_plasma_frequency_eV": 1.89, "highest_plasma_frequency_eV": 2.46, "resistivity_times_mean_free_path_along_best_axis_1e-16_ohm_m2": 24.0, "resistivity_times_mean_free_path_along_worst_axis_1e-16_ohm_m2": 39.6, "spin_polarisation_of_current_percent": 61}, "ground_state": {"method": "r²SCAN", "program": "dft", "energy_above_hull_meV_per_atom": 18, "magnetic_order": "ferromagnetic"}, "notes_on_the_results": {"notes": ["The plasma frequency is 2.46 eV along b, 2.39 at 2° from the normal to the bc plane and 1.89 at 2° from c, with a root mean square of 2.26.", "The resistivity times λ is 24.0 × 10⁻¹⁶ Ω m² along b, 28.0 at 8° from the normal to the bc plane and 39.6 at 8° from c, with a harmonic mean of 29.2.", "The mean plasma frequency is 2.03 eV for the majority spin and 1.00 eV for the minority spin, which add in squares. In these sums the two spins have 0.32 and 0.20 states per eV and atom, with root-mean-square velocities of 3.07 and 1.88 × 10⁵ m/s. With one relaxation time, the current's spin polarisation is 61%, in favour of the majority spin."]}, "run_times": {"this_property": ["r²SCAN single point with band energies, 6 runs (10 atoms, 576 k-points, spin-polarised): from 29 s (bands at 124 k-points) to 46 s (bands at 453 k-points) on 16 vCPUs (AMD EPYC), summing to 3.8 min.", "BoltzTraP2, band interpolation and Boltzmann transport, 3 runs (10 atoms, 11 bands): from 3 s (124 irreducible k-points) to 5 s (907 irreducible k-points) on 4 vCPUs (AMD EPYC), summing to 11 s.", "Together these used 61 vCPU-minutes."]}}